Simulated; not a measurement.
{"formula": "Na2CeCdO4", "space_group": "P2/m", "property": "orbital make-up of the electronic states", "method": {"name": "r²SCAN, with Löwdin's projections of the states", "program": "our DFT code", "known_error": "In our tests on 61 crystals, our DFT code and VASP agreed within 0.05 eV on a centre and 1 point on a share nine times in ten, but another choice of orbitals often changes a share by 10 to 60% of itself, and typically moves a centre by 0.1 eV, or by 0.3 for an early metal's d and 0.7 for a metal's p."}, "notes": ["Our DFT code projects the states on free atoms' orbitals, made orthogonal by Löwdin's method, and our own script averages over energy, so counts and shares are approximate.", "A shell's centre is the mean energy of the middle 80% of its filled states, over all its element's atoms, and its marks are the means around their 10% and 90% points. Its count includes its share of the bonds, so a formally empty shell has one too.", "What a shell has below the lowest energy that is counted, as in the 2s bands of N, O and F, is left out, so its count can be short.", "In our tests against measurement (in arXiv:1505.05245 and arXiv:2007.11150), r²SCAN put the d states of Zn and Cd 1.6 to 3.2 eV too high.", "Energies are from the valence-band top, and states are counted down to −12 eV, or −17 for Cd 4d. A shell may have gaps between its marks, so its centre is a mean and needn't be a level. Weight in a distant band can pull a mark far out, and the centre too.", "The shares of the highest filled and the lowest empty state are means over any states that are degenerate with them. Those within 0.3 eV can differ, since a flatter band nearby can outweigh that state.", "The rest of the states lies in shells that aren't named, such as most elements' outer s, or in no orbital, as between the atoms. Most metals' empty p shells aren't projected on, so their neighbours' counts and shares take in part of that weight.", "The d shell of Ce is wide enough to take in part of the neighbours' states, so its weight in the filled states can be too high.", "These states are calculated without spin–orbit coupling, which would split Ce 4f.", "The remaining notes are on the crystal's structure and ground state.", "The gap of an oxide of Zn, Cd, In or tetravalent Sn in r²SCAN is often half the real one."], "values": {"filled_shells": {"Ce 5d": {"electrons_per_atom": 1.5, "centre_eV": -2.52, "lower_mark_eV": -3.9, "upper_mark_eV": -1.2}, "Ce 4f": {"electrons_per_atom": 0.9, "centre_eV": -1.01, "lower_mark_eV": -2.2, "upper_mark_eV": -0.3}, "Cd 4d": {"electrons_per_atom": 10.0, "centre_eV": -6.44, "lower_mark_eV": -6.6, "upper_mark_eV": -5.5}, "O 2p": {"electrons_per_atom": 5.0, "centre_eV": -1.5, "lower_mark_eV": -3.1, "upper_mark_eV": -0.3}}, "shares_within_0.3_eV_of_the_valence_band_top_percent": {"O 2p": 86, "Cd 4d": 6, "Ce 4f": 3, "Ce 5d": 1, "the rest": 3}, "shares_within_0.3_eV_of_the_conduction_band_bottom_percent": {"Ce 4f": 98, "O 2p": 1}, "shares_of_the_highest_filled_state_percent": {"O 2p": 88, "Cd 4d": 5, "Ce 4f": 3, "the rest": 4}, "shares_of_the_lowest_empty_state_percent": {"Ce 4f": 99}}, "structure": {"cell": {"a": 5.736, "b": 3.483, "c": 5.85, "beta": 109.12}, "sites": [["Na", "1a", 0, 0, 0], ["Na", "1e", 0.5, 0.5, 0], ["Ce", "1f", 0, 0.5, 0.5], ["Cd", "1g", 0.5, 0, 0.5], ["O", "2m", 0.2229, 0, 0.7239], ["O", "2n", 0.2487, 0.5, 0.2797]], "relaxed_in": "r²SCAN", "starting_structure": "a calculated one from the Alexandria database"}, "ground_state": {"method": "r²SCAN", "program": "our DFT code", "energy_above_hull_meV_per_atom": 21, "magnetic_order": "none"}, "run_times": {"this_property": ["Our DFT code, r²SCAN single point with density of states (8 atoms, 175 k-points, 1,600-point k-mesh for the density of states): 23 s on 16 vCPUs (Intel Xeon)."]}}